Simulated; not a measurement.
{"formula": "Fe5Te4", "space_group": "C2/m", "property": "altermagnetism and spin splitting", "method": {"name": "r²SCAN", "program": "dft", "known_error": "Its classing of a given order agreed with a second analysis for all 137 antiferromagnets in our tests, so it is as sure as the calculated order and structure."}, "notes": ["These values belong to the calculated collinear order, which may well not be the real one, and another order would have others.", "In the calculated order, spins are parallel out to 3.64 Å, and opposed in all of the Fe2–Fe2 pairs at 3.93 Å and in none of the Fe1–Fe1 pairs at 4.03 Å. An element's sites are numbered as they come in the structure. The real crystal's pattern can be another.", "The values leave out spin–orbit coupling.", "The remaining notes are on the crystal's structure and ground state.", "r²SCAN can give a metal moments that are too large, or that the real one lacks, and can choose the wrong order.", "r²SCAN puts the magnetic metals Cr, Fe and Co too low in energy beside many of their compounds, so this crystal's energy above the hull may be too high."], "structure": {"cell": {"a": 13.273, "b": 4.034, "c": 9.403, "beta": 133.79}, "sites": [["Fe", "2a", 0, 0, 0], ["Fe", "4i", 0.337, 0, 0.7409], ["Fe", "4i", 0.4136, 0, 0.0614], ["Te", "4i", 0.0718, 0, 0.3491], ["Te", "4i", 0.2739, 0, 0.1992]], "relaxed_in": "r²SCAN", "starting_structure": "a calculated one from the Alexandria database"}, "values": {"is_altermagnet": false, "largest_spin_moment_within_a_sphere_μB": 2.96}, "ground_state": {"method": "r²SCAN", "program": "dft", "energy_above_hull_meV_per_atom": 51, "magnetic_order": "antiferromagnetic"}, "notes_on_the_results": {"notes": ["It isn't an altermagnet, since a translation takes one spin's atoms to the other's, which makes the two spins' bands the same at every k-point. None of the orders that were searched is one."]}}